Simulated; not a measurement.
{"formula": "Li4HfS4", "space_group": "C2/m", "property": "electric field gradients and quadrupole couplings", "method": {"name": "r²SCAN", "program": "dft", "known_error": "In our tests on 74 crystals, 83 quadrupole couplings of various elements lay typically 10% from the measured ones, and within 25% four times in five, though small ones can be far off."}, "notes": ["The gradients are for atoms at rest. Vzz is the tensor's principal value of largest size. A coupling is the size of eQVzz/h, for the isotope's tabulated quadrupole moment Q (Stone, IAEA, INDC(NDS)-0833, 2021). A site's number counts its element's sites in the structure's order.", "Spin–orbit coupling is left out, which can move the gradients at and beside Hf. In our tests it moved some heavy elements' by next to nothing, and Bi's in Bi₂Se₃ by over half.", "The remaining notes are on the crystal's structure and ground state.", "The gap in r²SCAN is typically 20 to 30% too narrow, by our tests."], "caution": "Some of these results are doubtful; see the notes after them.", "values": {"sites": {"Li1": {"Vzz_1e21_V_per_m2": 0.087, "asymmetry": 0.55, "Vzz_axis": "at 21° to its shortest bond (to S)", "isotope": "7Li", "quadrupole_coupling_size_MHz": 0.084, "highest_NQR_line_MHz": 0.044}, "Li2": {"Vzz_1e21_V_per_m2": -0.041, "asymmetry": 0.94, "Vzz_axis": "at 26° to its shortest bond (to S)", "isotope": "7Li", "quadrupole_coupling_size_MHz": 0.039, "highest_NQR_line_MHz": 0.022}, "Hf": {"Vzz_1e21_V_per_m2": -11.5, "asymmetry": 0.15, "isotope": "177Hf", "quadrupole_coupling_size_MHz": 935, "highest_NQR_line_MHz": 200}, "S1": {"Vzz_1e21_V_per_m2": 1.65, "asymmetry": 0.41, "isotope": "33S", "quadrupole_coupling_size_MHz": 2.76, "highest_NQR_line_MHz": 1.42}, "S2": {"Vzz_1e21_V_per_m2": -2.95, "asymmetry": 0.43, "isotope": "33S", "quadrupole_coupling_size_MHz": 4.95, "highest_NQR_line_MHz": 2.55}}}, "structure": {"cell": {"a": 12.432, "b": 3.709, "c": 9.191, "beta": 125.97}, "sites": [["Li", "4i", 0.2073, 0, 0.8165], ["Li", "4i", 0.3495, 0, 0.6226], ["Hf", "2a", 0, 0, 0], ["S", "4i", 0.229, 0, 0.2976], ["S", "4i", 0.424, 0, 0.116]], "relaxed_in": "r²SCAN", "starting_structure": "a calculated one from the Alexandria database"}, "ground_state": {"method": "r²SCAN", "program": "dft", "energy_above_hull_meV_per_atom": 42, "magnetic_order": "none"}, "notes_on_the_results": {"notes": ["Where the asymmetry is near 1, Vzz's sign and axis say little."]}, "run_times": {"this_property": ["r²SCAN single point with electric field gradients (9 atoms, 240 k-points): 11 s on 4 vCPUs (Intel Xeon)."]}}